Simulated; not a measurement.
{"formula": "YbHCl", "space_group": "P4/nmm", "property": "lattice thermal conductivity", "of": {"temperature_K": 600}, "method": {"name": "the phonons' Boltzmann equation with three-phonon, four-phonon and isotope scattering, and wave-like tunnelling between branches, on forces from r²SCAN", "program": "The DFT code, phono3py 4.13 and FourPhonon 1.3, with our own scripts for the force constants", "known_error": "In our tests near 300 K, some in PBEsol, crystals that were too anharmonic for this method or had imaginary modes came out at 0.3 to 4 times the measured value."}, "notes": ["The crystal is taken as perfectly ordered, and any mixing of its elements on one kind of site, as in a solid solution, would usually lower the conductivity, and greatly if their masses differ widely.", "Wavevectors q are in the reciprocal axes of the conventional cell.", "The values leave out spin–orbit coupling.", "The remaining notes are on the crystal's structure and ground state.", "r²SCAN binds trivalent Yb too weakly, by about 0.6 eV for each Yb atom beyond its usual error, and divalent YbCl₂ by 0.4, in our tests against measurement.", "r²SCAN puts ytterbium's filled 4f states too high, so the real gap may be much wider than r²SCAN's.", "The ground state's two gaps alone don't show whether spin–orbit coupling has inverted the bands.", "With spin–orbit coupling a gap in r²SCAN is usually too narrow, unless the bands are inverted, so it needn't be nearer the real one than the gap without."], "caution": "Some of these results are doubtful; see the notes after them.", "structure": {"origin_choice": 2, "cell": {"a": 3.76, "c": 6.861}, "sites": [["Yb", "2c", 0.25, 0.25, 0.1918], ["H", "2a", 0.75, 0.25, 0], ["Cl", "2c", 0.25, 0.25, 0.651]], "relaxed_in": "r²SCAN", "starting_structure": "a calculated one from the Materials Project"}, "values": {"conductivity_W_per_m_K": null}, "ground_state": {"method": "r²SCAN", "program": "dft", "energy_above_hull_meV_per_atom": 0, "magnetic_order": "none"}, "notes_on_the_results": {"notes": ["The conductivity isn't settled, since at 600 K the calculated widths of its phonons are on average 8.3% of their frequencies, and we trust this perturbation theory only up to 8%. The fitted force constants give no imaginary phonon.", "The solution itself came to 1.39 W/(m K), as a mean over directions. That and the figures below may be far off, and count as no values. In our tests, crystals that were too anharmonic mostly came out at 0.4 to 0.9 times their measured conductivities, but CuI at 4 times. The force constants were fitted to the forces in 108 randomly displaced supercells, with Born charges found by perturbation theory with r²SCAN.", "By direction, the solution came to 1.75 W/(m K) in the plane of a and b, and 0.67 along c.", "The heat capacity is 2.24 MJ/(m³ K). In displacements as large as classical thermal motion's, the cubic forces are 27% of the harmonic ones. The strongest bonds set that figure, which says little of a loosely held atom. Over all the modes, most of which carry little heat, the phonons' widths are on average 8.3% of their frequencies. Four-phonon collisions make 15% of the scattering of those that carry the heat.", "Half of the heat is carried by phonons below 48 cm⁻¹, and nine tenths below 111, in a spectrum that reaches 1100 and whose widest gap runs from 219 to 860. Half is carried by free paths of over 7.9 nm, in modes that hold 1.4% of the heat capacity. Half is carried by phonons that are faster than 1.9 km/s, and half by those that live longer than 4.1 ps. These medians follow whichever modes still carry the heat, so more scattering can raise them. Those figures are of the mean over directions. In the worst one, half of the heat is carried by modes that hold 0.28% of the heat capacity, and the carriers' velocities have a median component that way of 1.5 km/s, and their lifetimes a median of 5.5 ps. In the best, those are 1.0%, 1.5 km/s and 3.6 ps.", "By frequency, in steps of 20 cm⁻¹ from zero, the shares of the heat are 14, 28, 18, 13, 13, 5, 1, 2 and 2%, with 4% above 180. By branch, counted from the lowest at each wavevector, the first 6 carry 19, 24, 31, 5, 8 and 4%, and the other 12 together 9%.", "These are the 8 modes with the largest shares of the heat on this mesh of 2,025 wavevectors, each with its number of equivalent wavevectors, its frequency, speed and lifetime, and their joint share: branch 3 at q = (1/15, 0, 0), ×4, 22 cm⁻¹, 3.8 km/s, 46 ps, 8.2%; branch 3 at q = (1/15, 0, 1/9), ×8, 30 cm⁻¹, 3.6 km/s, 12 ps, 3.1%; branch 1 at q = (1/15, 0, 0), ×4, 14 cm⁻¹, 2.3 km/s, 29 ps, 2.0%; branch 1 at q = (1/15, 0, 1/9), ×8, 12 cm⁻¹, 1.8 km/s, 31 ps, 1.9%; branch 1 at q = (1/15, 1/15, 0), ×4, 19 cm⁻¹, 2.3 km/s, 30 ps, 1.6%; branch 2 at q = (1/15, 1/15, 1/9), ×8, 23 cm⁻¹, 2.3 km/s, 17 ps, 1.6%; branch 3 at q = (0, 0, 1/9), ×2, 14 cm⁻¹, 2.5 km/s, 45 ps, 1.6%; branch 2 at q = (1/15, 0, 1/9), ×8, 19 cm⁻¹, 2.3 km/s, 14 ps, 1.5%. The modes nearest Γ also stand for the longer waves that the mesh misses, so their shares, and those of the lowest frequencies, depend on the mesh. The four-phonon rates are sampled at random, so the lifetime and share of a mode that is scattered mostly that way can be far off.", "It would be 18% higher without four-phonon scattering, the same with one isotope of each element, and 2% lower by relaxation times, which treat every collision as resisting the flow. Tunnelling between modes gives 7% of it, or 0.09 W/(m K), which is left out of the shares of the heat above. Our own correction for the longest sound waves, which phono3py's mesh samples poorly, gives 11% of the conductivity. In grains of 100 nm, whose walls scatter every phonon, it is 1.15 W/(m K), or 83% as much. Of the heat in those grains, tunnelling aside, half is carried below 57 cm⁻¹ and nine tenths below 143, and the lowest three branches carry 69%. With the bulk crystal's tunnelling, the conductivity within such a grain is 1.45 W/(m K) along a, 1.45 along b and 0.54 along c. Tunnelling isn't calculated again for the mean values without four-phonon scattering, with one isotope of each element and in grains, but is held at 0.09 W/(m K).", "By the fitted force constants, the lowest optical mode at Γ is 79 cm⁻¹, moving the atoms mostly perpendicular to c, with 95% of its kinetic energy on Yb; and the lowest mode of the waves that double the cell, at Z, is 44 cm⁻¹, moving the atoms mostly perpendicular to c, with 94% of its kinetic energy on Yb.", "At 600 K its phonons are strongly damped. Heat then also shifts their frequencies, which is left out, and can change the value by a third or more. Hydrogen's zero-point motion is large, and its effect on the force constants is left out. In our test, r²SCAN gave LiH 1.5 times its measured conductivity, and NaH 3 times a pressed pellet's.", "A separate calculation of its harmonic spectrum, by frozen waves, found no imaginary mode at its own wavevectors."]}, "run_times": {"this_property": ["Drawing of randomly displaced supercells: 1 s on 4 vCPUs (AMD EPYC).", "r²SCAN single point, 104 runs: from 23 s (18 atoms, 18 k-points) to 2.0 min (30 atoms, 15 k-points) on 4 vCPUs (AMD EPYC), summing to 89 min.", "r²SCAN single point, 8 runs: from 17 s (18 atoms, 60 k-points) to 42 s (30 atoms, 3×3×3 k-mesh) on 16 vCPUs (AMD EPYC), summing to 3.5 min.", "r²SCAN DFPT permittivity and Born charges with their ground state (6 atoms, 384 k-points, 1,536-point k-mesh for the field's response in a reduced basis, 3,240-point k-mesh for the sum of the electric susceptibility): 2.0 min on 16 vCPUs (AMD EPYC).", "phono3py and FourPhonon, phonon Boltzmann transport with three-phonon scattering and randomly sampled four-phonon processes, after a fit of force constants to given forces (6 atoms, 2,025 three-phonon q-points): 3.9 min on 16 vCPUs (AMD EPYC).", "Together these used 8.4 vCPU-hours."]}}